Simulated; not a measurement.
{"formula": "Hg2P3Cl", "space_group": "C2/c", "property": "electronic permittivity and Born charges", "method": {"name": "HSE06 perturbation theory, with the ions held, on the structure from r²SCAN", "program": "dft", "known_error": "In our tests of HSE06 on 19 crystals without moments, the electronic permittivity was typically 2% from the measured one, and at worst 35% too low."}, "notes": ["Those differ slightly, which adds to the error of any difference between the runs, and can by itself fail a check.", "The indices and the reflectance, at normal incidence, hold well below the gap and above the vibrations, and the polarisability is by Clausius and Mossotti's relation. A single permittivity is a mean over directions, and the single index and the reflectance follow from the mean electronic permittivity. The principal indices are listed lowest first, and the birefringence is their spread.", "Tensors have x along a and y in the plane of a and b, and a Born tensor is that of the atom at its site's listed position, with a row for each direction of the field. An element's sites are numbered in the structure's order.", "The structure's stability wasn't tested in HSE06.", "The values leave out spin–orbit coupling.", "The remaining notes are on the crystal's structure and ground state.", "The gap in r²SCAN is typically 20 to 30% too narrow, by our tests."], "caution": "Some of these results are doubtful; see the notes after them.", "values": {"electronic_permittivity": 9.02, "refractive_index": 3.0, "principal_refractive_indices": [2.909, 2.975, 3.122], "birefringence": 0.214, "reflectance_below_the_gap": 0.25, "electronic_polarisability_Å3_per_formula_unit": 23.3, "electronic_permittivity_tensor": [[8.97, 0, -0.63], [0, 8.85, 0], [-0.63, 0, 9.24]], "born_charges_e": [{"site": "Hg", "mean": 2.01, "tensor": [[2.13, -0.36, 0.03], [-0.33, 1.98, 0.03], [0.07, 0.09, 1.92]]}, {"site": "P1", "mean": -0.34, "tensor": [[-0.63, 0, 0.57], [0, -0.31, 0], [0.71, 0, -0.08]]}, {"site": "P2", "mean": -0.74, "tensor": [[-0.56, -0.32, -0.18], [-0.01, -0.6, 0.27], [-0.42, -0.12, -1.05]]}, {"site": "Cl", "mean": -2.2, "tensor": [[-2.5, 0, -0.26], [0, -2.44, 0], [-0.01, 0, -1.66]]}]}, "structure": {"cell": {"a": 7.902, "b": 8.888, "c": 7.697, "beta": 97.99}, "sites": [["Hg", "8f", 0.2238, 0.1352, 0.1673], ["P", "4e", 0, 0.306, 0.25], ["P", "8f", 0.117, 0.4426, 0.4736], ["Cl", "4e", 0, 0.8722, 0.25]], "relaxed_in": "r²SCAN", "starting_structure": "a calculated one from the Materials Project"}, "ground_state": {"method": "r²SCAN", "program": "dft", "energy_above_hull_meV_per_atom": 0, "magnetic_order": "none"}, "notes_on_the_results": {"notes": ["The field's first k-mesh was too coarse, so HSE06's response is from a finer one.", "Where the gap without exact exchange is narrow or closed, as it is here, HSE06's electronic permittivity can be far off."]}, "run_times": {"this_property": ["HSE06 single point (12 atoms, 18 k-points): 19 s on 16 vCPUs (Intel Xeon).", "HSE06 DFPT permittivity and Born charges with their ground state (12 atoms, 18 k-points): 7.8 min on 16 vCPUs (Intel Xeon).", "r²SCAN DFPT permittivity and Born charges with their ground state (12 atoms, 18 k-points): 33 s on 16 vCPUs (Intel Xeon).", "r²SCAN DFPT permittivity and Born charges with their ground state (12 atoms, 60 k-points, further k-points of its own for the field's response): 44 s on 16 vCPUs (AMD EPYC).", "HSE06 DFPT permittivity and Born charges with their ground state (12 atoms, 75 k-points, further k-points of its own for the field's response): 4.0 min on 32 vCPUs (Intel Xeon).", "Together these used 4.7 vCPU-hours."]}}